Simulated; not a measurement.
{"formula": "La6SiP2Se3", "space_group": "C2/m", "property": "surface energy and work function", "of": {"face": "(1 1 -2)", "termination": "La6SiP2Se3, with La6SiP2Se3 at 3.05 Å beneath it as cut"}, "method": {"name": "r²SCAN+rVV10 on a slab", "program": "dft", "known_error": "In our r²SCAN tests, work functions were 0.2 eV too low on average and up to 0.7 (37 faces of 16 crystals), and five elements' mean surface energies within 21% of measurement; compounds' are untested."}, "notes": ["The surface stress is rough: in our test on one face of a metal, it went from 0.8 to 1.9 N/m with the mesh and the thickness.", "The cut breaks 5.4 La–Se (3.10 to 3.12 Å), 3.6 La–P (2.98 to 3.00 Å) and 1.8 La–Si (3.01 Å) bonds per nm², for the two new faces together.", "The slab is bare and stoichiometric. A learned potential (PET-OMat) chose its cut and starting positions, from which r²SCAN+rVV10 relaxed it. A reconstruction may have been missed, and no other thickness was tried."], "structure": {"cell": {"a": 18.854, "b": 4.302, "c": 8.662, "beta": 103.8}, "sites": [["La", "4i", 0.1639, 0, 0.0916], ["La", "4i", 0.17, 0, 0.5745], ["La", "4i", 0.4969, 0, 0.7557], ["Si", "2a", 0, 0, 0], ["P", "4i", 0.3321, 0, 0.6646], ["Se", "2c", 0, 0, 0.5], ["Se", "4i", 0.333, 0, 0.168]], "relaxed_in": "r²SCAN+rVV10", "starting_structure": "a calculated one from the Alexandria database", "slab": {"atoms": 48, "thickness_A": 12.2, "surface_cell": {"a": 9.67, "b": 12.21, "gamma": 71.2}}}, "values": {"surface_energy_J_per_m2": 0.78, "work_function_eV": 2.87, "tensile_surface_stress_averaged_over_directions_N_per_m": 1.0, "outer_atoms_move_out_from_slab_middle_A": {"La": {"least": -0.17, "greatest": -0.06}, "P": -0.04, "Se": 0.08, "Si": 0.04}}, "ground_state": {"method": "r²SCAN+rVV10", "program": "dft", "energy_above_hull_meV_per_atom": 7, "magnetic_order": "none"}, "run_times": {"this_property": ["The learned potential PET-OMat, first guess at the structure, which DFT may not use (12 atoms): 11 s on 4 vCPUs (AMD EPYC).", "The learned potential PET-OMat, screening and relaxations of candidate slabs, 3 runs (at most 112 atoms): from 30 s (1 face) to 3.1 min (17 faces) on 16 vCPUs, summing to 4.2 min.", "r²SCAN+rVV10 relaxation in a fixed cell, 5 runs (cell with vacuum): from 20 s (24 atoms, 45 k-points, 4 steps) to 2.6 min (48 atoms, 20 k-points, 6 steps) on 16 vCPUs, summing to 7.8 min.", "r²SCAN+rVV10 single point, 9 runs: from 26 s (24 atoms, 91 k-points, cell with vacuum) to 4.7 min (48 atoms, 42 k-points, cell with vacuum) on 16 vCPUs, summing to 17 min.", "Together these used 7.6 vCPU-hours.", "These runs were for 5 cuts of its faces together."]}}